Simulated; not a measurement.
{"material": "I4/mmm In(101) on Fm-3m Co₂MnSi(111)", "family": "joints between two conductors", "design": {"substrate": "Co2MnSi", "film": "In", "fit": 1}, "method": "One abrupt interface between two stoichiometric slabs in vacuum, at 0 K, with the film strained to the substrate. Indices are on the axes of each space group's standard setting. Each crystal was relaxed beforehand in r²SCAN+rVV10 in VASP. The learned potential PET-MAD ranked its faces and endings, and with D3 chose the arrangement, and but for magnetic metals and some other magnets set the film's thinning and inner displacements and each slab's far face, which DFT holds as they are. r²SCAN+rVV10 in our DFT code (PAW, 480 eV, dipole correction) relaxed up to 6 Å on each side of the interface, and the same atoms of each slab alone, for up to three pairs of endings. The values are those of the pair with the highest work of separation less the cost of its two cuts, which is the potential's less what the bare slabs gain in DFT.", "check_against_measurements": {"summary": "The works were compared with published values for 30 pairs. The 6 pairs of solid elements, whose values rest on estimated surface energies, were 0.27 J/m² off (root mean square), but the 24 of a metal on a carbide, nitride or boride, mostly measured as liquid drops and then raised by 28% (the median by which the solid metals' calculated surface energies exceed their liquids' measured surface tensions), were 1.3 J/m² too high on average, and their differences hardly beat predicting none (1.15 against 1.26 J/m²). The work functions of 41 faces, nearly all of elements, were 0.31 eV off, and 0.11 eV too low on average. Works between other compounds, and the distance, are unchecked. About a fifth of the library was added after this comparison: most of its magnets, ordered alloys and semimetals, every crystal of over 24 atoms, and those with Pr, Nd or a noble gas.", "properties": {"work of separation": {"bar": "missed, with an error in a change of 1.18 J/m², against a bar of 0.45 and 1.44 for predicting no change", "least_change_taken_as_resolved": "1.45 J/m²"}, "contact potential": {"bar": "missed, with an error in a change of 0.41 eV, against a bar of 0.30 and 0.82 for predicting no change", "least_change_taken_as_resolved": "0.45 eV"}}}, "warnings": ["Nothing tests whether the two crystals would react, or whether this interface could be grown. Other faces, endings or oxygen contents can give very different values."], "caution": "Some of these results are doubtful; see the notes after them.", "substrate": {"formula": "Co2MnSi", "space_group": "Fm-3m", "face": "(111)", "cells_in_the_ending": 1, "outer_planes_before_relaxing": "Co, Mn at 0.8 Å, Co at 1.6 Å, Si at 2.4 Å", "bare_work_function_eV": 3.94}, "film": {"formula": "In", "space_group": "I4/mmm", "face": "(101)", "cells_in_the_ending": 1, "outer_planes_before_relaxing": "In, In at 2.7 Å", "note": "The lattice lengths are the unstrained crystal's, and the bare levels the strained film's.", "bare_work_function_eV": 3.93}, "fit": "4 cells of In(101) on 3 of Co₂MnSi(111), with [1-1-1] along [1-21], in 40.3 Å² and 68 atoms; the film is strained by +3.2% and +2.6% in the plane and −4.8% along its normal", "values": {"work_of_separation_J_per_m2": 2.83, "shortest_distance_across_A": 2.52, "contact_potential_eV": -0.01}, "standard_errors": {}, "definitions": {"work_of_separation_J_per_m2": "The energy to part the interface into two relaxed slabs, with the film still strained.", "shortest_distance_across_A": "The shortest distance between an atom of the substrate and one of the film.", "contact_potential_eV": "The film's work function less the substrate's, on the bare faces that join."}, "search": ["the learned potential PET-MAD, with D3's dispersion, relaxed 30 placings of 3 pairs of endings, and has a work of separation of 3.12 J/m² for this one", "Co₂MnSi ends, before relaxing and in one cell of its face, in Co, Mn at 0.8 Å, Co at 1.6 Å, Si at 2.4 Å", "the potential has no spin, and was given Ni in place of Co", "in the search, ferromagnetic Co₂MnSi kept its bulk's structure throughout"], "other_endings": ["in the same DFT with Co₂MnSi ending in Mn, Co at 0.8 Å, Si at 1.6 Å, Co at 2.4 Å, which ranks 0.58 J/m² behind: contact potential −0.21 eV and work of separation 2.16 J/m² (its joined cell's furthest atom, of In, moved 1.16 Å)", "in the same DFT with Co₂MnSi ending in Si, Co at 0.8 Å, Mn at 1.6 Å, Co at 2.4 Å, which ranks 0.94 J/m² behind: contact potential −1.27 eV and work of separation 1.60 J/m² (its joined cell's furthest atom, of In, moved 0.75 Å)"], "bonding": "shortest distance across 2.52 Å (In–Co, the film's atom first); contacts within 1.17 times their covalent radii and 0.7 Å of both atoms' shortest: In–Co 29.7 per nm² at 2.52–2.82 Å, In–Mn 19.8 per nm² at 2.81–3.16 Å", "structure": {"cell_A": [[0.0, 6.826, 0.0], [-5.911, -3.413, 0.0], [0.0, 0.0, 38.4]], "symbols": "Si Co Mn Co Si Co Mn Co Si Co Mn Co Si Co Mn Co Si Co Mn Co Si Co Mn Co Si Co Mn Co Si Co Mn Co Si Co Mn Co Si Co Mn Co Si Co Mn Co Si Co Mn Co In In In In In In In In In In In In In In In In In In In In", "substrate_atoms": 48, "positions_from_the_learned_potential_A": [[-1.97, 1.14, 7.22], [-3.94, 2.28, 8.02], [-3.94, 0.0, 8.83], [-1.97, 1.14, 9.63], [-3.94, 2.28, 10.44], [-3.94, 0.0, 11.24], [-1.97, 1.14, 12.05], [-3.94, 2.28, 12.85], [-3.94, 0.0, 13.66], [-1.97, 1.14, 14.46], [-3.94, 2.28, 15.26], [-3.94, 0.0, 16.07], [-1.97, 1.14, 16.87], [-3.94, 2.28, 17.68], [-3.94, 0.0, 18.48], [-1.97, 1.14, 19.29], [-3.94, -2.28, 7.22], [-5.91, -1.14, 8.02], [0.0, 0.0, 8.83], [-3.94, -2.28, 9.63], [-5.91, -1.14, 10.44], [0.0, 0.0, 11.24], [-3.94, 4.55, 12.05], [-5.91, -1.14, 12.85], [0.0, 0.0, 13.66], [-3.94, 4.55, 14.46], [-0.0, 2.28, 15.26], [0.0, 0.0, 16.07], [-3.94, 4.55, 16.87], [-0.0, 2.28, 17.68], [0.0, 0.0, 18.48], [-3.94, 4.55, 19.29], [-0.0, 4.55, 7.22], [-1.97, 5.69, 8.02], [-1.97, 3.41, 8.83], [-0.0, 4.55, 9.63], [-1.97, 5.69, 10.44], [-1.97, 3.41, 11.24], [0.0, 4.55, 12.05], [-1.97, 5.69, 12.85], [-1.97, 3.41, 13.66], [0.0, 4.55, 14.46], [-1.97, 5.69, 15.26], [-1.97, 3.41, 16.07], [0.0, 4.55, 16.87], [-1.97, 5.69, 17.68], [-1.97, 3.41, 18.48], [0.0, 4.55, 19.29], [-2.22, 0.21, 31.18], [-0.24, 0.19, 28.55], [-1.22, 1.89, 26.03], [-2.17, 0.18, 23.41], [-2.23, -1.01, 20.53], [-2.22, 3.62, 31.18], [-0.24, 3.6, 28.55], [-1.22, 5.31, 26.03], [-2.36, 3.72, 23.63], [-3.92, 2.0, 20.53], [-5.18, -1.5, 31.18], [-3.2, -1.51, 28.55], [-4.18, 0.19, 26.03], [-5.14, -1.31, 23.56], [-5.75, -2.7, 21.07], [-5.18, 1.91, 31.18], [-3.2, 1.9, 28.55], [-4.18, 3.6, 26.03], [-5.09, 1.9, 23.4], [-1.15, 3.19, 21.07]], "relaxed_positions_A": [[-1.97, 1.14, 7.22], [-3.94, 2.28, 8.02], [-3.94, 0.0, 8.83], [-1.97, 1.14, 9.63], [-3.94, 2.28, 10.44], [-3.94, 0.0, 11.24], [-1.97, 1.14, 12.05], [-3.94, 2.28, 12.85], [-3.94, 0.0, 13.66], [-1.97, 1.14, 14.46], [-3.94, 2.27, 15.26], [-3.94, 0.0, 16.07], [-1.96, 1.15, 16.89], [-3.93, 2.27, 17.65], [-3.93, 0.01, 18.5], [-1.83, 1.21, 19.26], [-3.94, -2.28, 7.22], [-5.91, -1.14, 8.02], [0.0, 0.0, 8.83], [-3.94, -2.28, 9.63], [-5.91, -1.14, 10.44], [0.0, 0.0, 11.24], [-3.94, 4.55, 12.05], [-5.91, -1.14, 12.85], [0.0, 0.0, 13.66], [-3.94, 4.55, 14.46], [-0.0, 2.28, 15.27], [-0.0, -0.0, 16.05], [-3.95, 4.55, 16.87], [0.0, 2.28, 17.65], [-0.0, -0.03, 18.44], [-4.03, 4.52, 19.22], [0.0, 4.55, 7.22], [-1.97, 5.69, 8.02], [-1.97, 3.41, 8.83], [0.0, 4.55, 9.63], [-1.97, 5.69, 10.44], [-1.97, 3.41, 11.24], [0.0, 4.55, 12.05], [-1.97, 5.69, 12.85], [-1.97, 3.41, 13.66], [-0.0, 4.55, 14.46], [-1.98, 5.69, 15.26], [-1.97, 3.42, 16.06], [-0.0, 4.54, 16.87], [-1.98, 5.7, 17.65], [-2.0, 3.44, 18.47], [-0.05, 4.54, 19.22], [-2.17, 0.18, 31.26], [-0.2, 0.16, 28.63], [-1.17, 1.86, 26.12], [-2.12, 0.16, 23.45], [-2.21, -1.04, 20.46], [-2.17, 3.59, 31.26], [-0.2, 3.57, 28.63], [-1.17, 5.27, 26.12], [-2.28, 3.66, 23.72], [-3.89, 2.03, 20.46], [-5.13, -1.53, 31.26], [-3.15, -1.55, 28.63], [-4.13, 0.15, 26.12], [-4.97, -1.3, 23.59], [-5.76, -2.77, 21.19], [-5.13, 1.88, 31.26], [-3.15, 1.87, 28.63], [-4.13, 3.57, 26.12], [-5.03, 1.88, 23.41], [-1.13, 3.18, 21.14]], "largest_force_eV_per_A": 0.079}, "notes_on_the_results": {"warnings": ["The calculated cell of In differs in shape from its measured one by over 5%, so the fit and the strains may not be the real crystal's."]}, "run_times": ["structure search with the learned potential PET-MAD and D3 (68 atoms): 97 s on 16 vCPUs (Intel Xeon).", "r²SCAN+rVV10 relaxation of a slab in our DFT code, 7 runs (20 to 68 atoms): 30 to 2,267 s each on 16 vCPUs (AMD EPYC, Intel Xeon).", "r²SCAN+rVV10 single point of a slab in our DFT code, 7 runs (20 to 68 atoms): 39 to 664 s each on 16 vCPUs (AMD EPYC, Intel Xeon)."]}